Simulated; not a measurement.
{"formula": "SrZrSi2O7", "space_group": "C2", "property": "band gap under pressure", "method": {"name": "r²SCAN, from cells of slightly less and more volume with the shape and atoms relaxed, at 0 K", "program": "dft", "known_error": "In our tests of r²SCAN on nine mostly stiff crystals without moments, the gap's dE/d ln V was on average 1.0 eV from the measured one and its dE/dP 7 meV per GPa, though a soft crystal's error per GPa can be many times that."}, "notes": ["The remaining notes are on the crystal's structure and ground state.", "The gap in r²SCAN is typically 20 to 30% too narrow, by our tests."], "caution": "The crystal's structure or ground state is in some doubt; see the notes after the results.", "values": {"gap_slope_with_pressure_meV_per_GPa": 46.5, "gap_slope_with_log_volume_eV": -6.32, "least_direct_gap_slope_with_log_volume_eV": -5.88, "hydrostatic_bulk_modulus_GPa": 136}, "structure": {"cell": {"a": 7.035, "b": 8.757, "c": 4.685, "beta": 100.1}, "sites": [["Sr", "2a", 0, 0, 0], ["Zr", "2a", 0, 0.5996, 0], ["Si", "4c", 0.2095, 0.2761, 0.4257], ["O", "2b", 0, 0.2129, 0.5], ["O", "4c", 0.1364, 0.7808, 0.277], ["O", "4c", 0.1757, 0.4363, 0.2463], ["O", "4c", 0.223, 0.644, 0.7803]], "relaxed_in": "r²SCAN", "starting_structure": "a calculated one from the Alexandria database"}, "ground_state": {"method": "r²SCAN", "program": "dft", "energy_above_hull_meV_per_atom": 30, "band_gap_eV": 5.26, "magnetic_order": "none"}, "notes_on_the_results": {"notes": ["With 2% less and more volume (steps of 0.02 in ln V), and the shape and atoms relaxed, the pressure changes by +2.75 and −2.69 GPa, which is a bulk modulus of 136 GPa. Each 1% of volume changes a by 0.21%, b by 0.50% and c by 0.33%, and the angles too.", "The r²SCAN gap changes by +126 meV when squeezed and by −127 meV when stretched, so dE/d ln V is −6.32 eV and dE/dP is 46.5 meV per GPa.", "The least direct gap changes by +116 meV when squeezed and by −119 meV when stretched, so its dE/d ln V is −5.88 eV and its dE/dP is 43.3 meV per GPa.", "The remaining notes are on the crystal's structure and ground state.", "Another structure of this formula, a measured one (COD 2009819) in space group P2_1/c, lies 21 meV per atom below the crystal."]}, "run_times": {"this_property": ["r²SCAN relaxation in a fixed cell, 7 runs (11 atoms, 288 k-points): from 13 s (4 steps) to 22 s (6 steps) on 16 vCPUs (AMD EPYC), summing to 2.0 min.", "r²SCAN single point with band energies, 3 runs (11 atoms, 75 k-points): from 13 s (bands at 64 k-points) to 17 s (bands at 74 k-points) on 4 vCPUs (AMD EPYC), summing to 44 s.", "Together these used 36 vCPU-minutes."]}}